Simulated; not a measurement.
{"material": "amorphous Ta₉₁Hf₉ oxide", "family": "optical oxide films and glasses", "design": {"base": "Ta", "second": "Hf", "second_percent": 9, "third": null, "third_percent": 0, "fourth": null, "fourth_percent": 0}, "nominal_atomic_percent": {"Hf": 2.6, "O": 71.06, "Ta": 26.34}, "method": "One cell of this glass, which learned potentials quenched from the melt and DFT then relaxed. One cell's values scatter about the glass's. Springs kept the hot anions from pairing. So fast a quench leaves more disorder than a real glass has, and the composition may really crystallise or unmix. VASP then calculated the cells in r²SCAN+rVV10 at one k-point, without spin. A cell counts as relaxed if no force is over 0.15 eV/Å. A learned potential proposes how the ions follow a strain or a field, and directions in which it slides are pinned. That can leave one cell's modulus a fifth too high. The moduli are Voigt's averages, an upper bound. Neighbours are counted within 1.32 times the cation's usual distance to its three nearest anions, and their means are over the cations. The mean bond length averages each kind of bond's median. The formation energy is from the elements' crystals and molecules, whose runs had their own cutoff and k-meshes, with no correction. The electrons' responses are plain r²SCAN's. The spectrum is of independent electrons on a finer mesh, with the empty bands raised by HSE06's shift. Tauc's line is fitted where α is 30,000 to 200,000 per cm, and no gap is given where it ends well below the cells' lowest transitions. The index is at 633 nm, from ε∞ in a finite field, with that spectrum's dispersion.", "check_against_measurements": {"summary": "Against measurements on dense films and bulk glasses of oxides and oxynitrides, this method's mean error, and its root-mean-square error in a change, were: density 1% low and 5% (45 cases); Young's modulus 18% low and 21% (29 cases); index 1% high and 3% (34 cases); dielectric constant κ 3% low and 37% (76 cases); Tauc gap 13% low and 23% (31 cases, and 1 with no value). Over amorphous materials of all sorts, they were 1% high and 2% for 50 bond lengths, and 1% high and 13% for 53 coordination numbers. No formation energy or thermal conductivity was compared.", "properties": {"density": {"bar": "met", "least_change_taken_as_resolved": "12%"}, "Young's modulus": {"bar": "missed, with an error in a change of 21% (23% among films), against a bar of 11% and 64% for predicting no change", "least_change_taken_as_resolved": "26%"}, "refractive index": {"bar": "missed, with an error in a change of 4.1% among films, against a bar of 3.5% and 19% for predicting no change", "least_change_taken_as_resolved": "7%"}, "dielectric constant κ": {"bar": "missed, with an error in a change of 37% (45% among films), against a bar of 15% and 90% for predicting no change", "least_change_taken_as_resolved": "57%"}, "Tauc gap": {"bar": "missed, with an error in a change of 23%, against a bar of 9% and 39% for predicting no change", "least_change_taken_as_resolved": "26%"}, "mean bond length": {"bar": "missed, with an error in a change of 2.7% among films, against a bar of 2% and 22% for predicting no change", "least_change_taken_as_resolved": "4%"}, "mean coordination number": {"bar": "missed, with an error in a change of 13% (15% among films), against a bar of 10% and 69% for predicting no change", "least_change_taken_as_resolved": "17%"}}}, "atoms_in_the_cell": {"Hf": 2, "O": 69, "Ta": 26}, "density_g_per_cm3": 7.764, "youngs_modulus_gpa": 117.467, "mean_coordination": 5.786, "mean_bond_length_angstrom": 1.978, "formation_energy_ev_per_atom": -3.068, "static_dielectric_constant": 21.678, "refractive_index": 2.127, "tauc_gap_ev": 4.712, "bulk_modulus_gpa": 82.927, "shear_modulus_gpa": 46.469, "electronic_dielectric_constant": 4.337, "hse06_gap_between_levels_at_gamma_ev": 4.365, "failures": [], "structure_from_the_learned_potential": {"cubic_cell_side_angstrom": 11.054, "positions_angstrom": {"Hf": [[2.601, 0.668, 8.521], [1.014, 2.111, 10.808]], "O": [[8.001, 0.342, 1.563], [4.935, 10.195, 4.934], [3.692, 7.983, 6.291], [10.999, 8.603, 5.128], [2.79, 1.197, 3.978], [4.65, 2.682, 0.777], [2.102, 2.221, 1.402], [4.05, 5.541, 1.307], [2.454, 9.286, 4.221], [3.799, 7.276, 8.929], [3.81, 6.899, 3.324], [6.002, 7.36, 4.887], [10.643, 3.608, 10.567], [0.772, 9.893, 7.841], [7.761, 7.306, 9.532], [5.953, 8.815, 7.64], [8.762, 3.01, 1.41], [8.523, 1.286, 10.115], [9.745, 8.456, 7.848], [6.082, 6.343, 0.17], [3.536, 10.501, 7.064], [1.917, 3.642, 4.898], [2.665, 4.69, 7.656], [6.717, 3.578, 10.351], [5.047, 9.007, 2.708], [0.277, 1.408, 8.833], [9.073, 7.107, 4.035], [0.447, 11.041, 5.246], [10.383, 7.149, 10.318], [4.194, 5.377, 5.383], [1.253, 5.985, 4.17], [7.285, 6.512, 6.974], [8.743, 5.182, 10.66], [6.895, 7.279, 2.2], [8.888, 3.231, 8.492], [3.985, 8.325, 0.524], [2.306, 1.491, 6.56], [5.054, 1.973, 5.737], [10.623, 1.176, 0.829], [8.292, 8.974, 5.936], [2.388, 2.648, 9.342], [3.999, 0.025, 1.36], [1.621, 9.983, 1.828], [7.709, 9.896, 8.962], [4.275, 4.556, 9.846], [10.159, 10.542, 3.034], [3.79, 3.64, 3.118], [5.543, 1.174, 2.892], [8.307, 2.028, 3.724], [9.343, 0.25, 6.995], [9.434, 6.326, 1.554], [0.198, 7.937, 2.618], [1.91, 0.296, 10.461], [0.492, 5.175, 1.805], [5.496, 4.303, 7.368], [6.287, 10.335, 0.25], [8.355, 8.77, 0.561], [1.438, 5.508, 10.387], [10.759, 2.594, 6.272], [3.677, 10.034, 9.446], [7.375, 9.776, 3.369], [1.603, 8.64, 10.439], [7.013, 4.486, 4.774], [6.578, 4.34, 2.008], [11.023, 2.011, 3.48], [10.077, 9.978, 10.206], [1.049, 7.17, 8.167], [4.406, 1.641, 8.426], [9.574, 4.6, 3.655]], "Ta": [[9.591, 1.175, 2.346], [7.637, 8.223, 4.338], [7.795, 8.185, 7.94], [4.182, 8.88, 7.955], [9.934, 1.86, 7.757], [3.73, 1.866, 2.228], [2.956, 5.005, 4.078], [6.122, 10.632, 2.113], [1.029, 1.964, 5.006], [10.703, 5.453, 0.139], [6.057, 5.461, 6.0], [4.015, 3.469, 8.382], [0.648, 9.518, 3.463], [4.95, 7.22, 1.663], [8.169, 10.504, 10.634], [2.32, 6.105, 8.854], [10.508, 9.797, 6.468], [0.057, 8.668, 9.408], [2.794, 9.879, 0.351], [8.506, 3.214, 10.448], [7.954, 6.984, 0.467], [4.106, 8.522, 4.518], [3.913, 0.689, 5.527], [10.666, 6.191, 3.241], [7.991, 3.745, 3.185], [5.351, 4.384, 0.497]]}}, "structure_relaxed_by_dft": {"cubic_cell_side_angstrom": 10.966, "positions_angstrom": {"Hf": [[2.432, 0.547, 8.479], [1.082, 2.193, 10.718]], "O": [[7.931, 0.421, 1.394], [4.92, 10.24, 4.924], [3.623, 7.891, 6.229], [10.916, 8.481, 5.075], [2.798, 1.204, 4.026], [4.543, 2.689, 0.747], [2.068, 2.25, 1.466], [3.95, 5.499, 1.242], [2.441, 9.271, 4.214], [3.966, 7.064, 8.867], [3.777, 6.85, 3.333], [5.949, 7.355, 4.871], [10.541, 3.574, 10.461], [0.803, 9.801, 7.789], [7.663, 7.254, 9.445], [5.882, 8.738, 7.542], [8.693, 2.987, 1.341], [8.62, 1.287, 9.766], [9.714, 8.319, 7.784], [6.006, 6.306, 0.141], [3.472, 10.391, 7.004], [1.861, 3.61, 4.911], [2.681, 4.517, 7.484], [6.601, 3.466, 10.182], [5.029, 8.946, 2.719], [0.292, 1.347, 8.799], [8.979, 7.097, 3.965], [0.384, 10.931, 5.155], [10.304, 7.012, 10.129], [4.178, 5.354, 5.435], [1.229, 5.974, 4.231], [7.346, 6.49, 6.858], [8.642, 5.145, 10.577], [6.85, 7.238, 2.191], [8.826, 3.354, 8.385], [3.98, 8.277, 0.533], [2.16, 1.404, 6.557], [4.624, 2.295, 6.123], [10.569, 1.189, 0.761], [8.277, 8.959, 5.853], [2.372, 2.595, 9.174], [4.017, 0.039, 1.414], [1.626, 10.016, 1.89], [7.665, 9.839, 8.863], [4.179, 4.465, 9.593], [10.013, 10.453, 2.95], [3.784, 3.655, 3.162], [5.564, 1.281, 2.86], [8.217, 1.999, 3.64], [9.245, 0.201, 6.97], [9.391, 6.302, 1.516], [0.234, 7.889, 2.561], [1.915, 0.336, 10.465], [0.535, 5.145, 1.822], [5.624, 4.297, 7.407], [6.242, 10.23, 0.189], [8.336, 8.714, 0.539], [1.486, 5.334, 10.318], [10.565, 2.486, 6.303], [3.48, 9.812, 9.371], [7.346, 9.781, 3.269], [1.5, 8.547, 10.617], [6.898, 4.409, 4.704], [6.488, 4.322, 1.883], [10.928, 2.025, 3.433], [10.036, 9.859, 10.067], [1.312, 7.107, 8.24], [4.344, 1.432, 8.534], [9.438, 4.597, 3.572]], "Ta": [[9.542, 1.216, 2.289], [7.55, 8.212, 4.245], [7.743, 8.147, 7.857], [4.11, 8.698, 7.9], [9.739, 1.77, 7.876], [3.713, 1.902, 2.271], [2.921, 5.0, 4.136], [6.07, 10.613, 2.029], [0.909, 1.972, 5.046], [10.654, 5.394, 0.138], [6.056, 5.417, 5.992], [4.062, 3.208, 8.065], [0.614, 9.487, 3.441], [4.898, 7.148, 1.661], [8.201, 10.43, 10.537], [2.51, 5.829, 8.82], [10.38, 9.668, 6.408], [0.17, 8.525, 9.316], [2.77, 9.819, 0.392], [8.413, 3.229, 10.301], [7.889, 6.928, 0.445], [4.092, 8.523, 4.482], [3.839, 0.742, 5.596], [10.588, 6.171, 3.229], [7.856, 3.721, 3.1], [5.224, 4.371, 0.331]]}}, "run_times": ["melt and quench on the learned potential PET-MAD-S 1.6 (with VASP's single points, to correct its pressure), 6 runs (97 to 100 atoms): 2,884 to 7,068 s each on 4 vCPUs (AMD EPYC, Intel Xeon).", "r²SCAN+rVV10 relaxation in VASP, 6 runs (97 to 100 atoms): 378 to 1,340 s each on 16 vCPUs (AMD EPYC).", "r²SCAN response to a field in VASP, 4 runs (97 to 100 atoms): 1,518 to 2,624 s each on 16 vCPUs (AMD EPYC).", "r²SCAN response to a field in VASP (again, by damped steps, as the Born charges had missed their sum rule) (100 atoms): 3,429 s on 16 vCPUs (AMD EPYC).", "r²SCAN+rVV10 force constants in VASP, 4 runs (97 to 100 atoms): 448 to 816 s each on 16 vCPUs (AMD EPYC).", "r²SCAN+rVV10 elastic constants in VASP, with no result: 831 s on 16 vCPUs (Intel Xeon).", "HSE06 levels in VASP, 4 runs (97 to 100 atoms): 226 to 358 s each on 16 vCPUs (AMD EPYC).", "r²SCAN optical spectrum in VASP, 4 runs (97 to 100 atoms): 769 to 919 s each on 16 vCPUs (AMD EPYC).", "r²SCAN+rVV10 elastic constants in VASP, 5 runs (97 to 100 atoms): 601 to 1,476 s each on 16 vCPUs (AMD EPYC)."]}